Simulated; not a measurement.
{"formula": "Cu2GaSeS2", "space_group": "Cc", "property": "plasma frequency and Fermi velocity", "method": {"name": "r²SCAN", "program": "The DFT code and BoltzTraP2 26.3.1", "known_error": "In our tests on 28 metals, its plasma frequencies missed the measured ones by 13% in the median and were mostly too high, most of all in the magnets Fe and FeSn, at 1.7 and 2.6 times the measured."}, "notes": ["BoltzTraP2 interpolated the bands from 282 irreducible k-points. The sums over the Fermi surface are at 300 K, without spin–orbit coupling. The plasma frequency is Drude's, unscreened. All electrons are taken to have one mean free path λ, which isn't calculated. Correlations that make electrons heavier are left out."], "values": {"plasma_frequency_eV": 2.62, "rms_fermi_velocity_1e5_m_per_s": 3.27, "resistivity_times_mean_free_path_1e-16_ohm_m2": 25.1, "lowest_plasma_frequency_eV": 2.23, "highest_plasma_frequency_eV": 3.09, "resistivity_times_mean_free_path_along_best_axis_1e-16_ohm_m2": 18.1, "resistivity_times_mean_free_path_along_worst_axis_1e-16_ohm_m2": 34.8}, "structure": {"cell": {"a": 6.57, "b": 11.402, "c": 6.488, "beta": 108.93}, "sites": [["Cu", "4a", 0, 0.0922, 0], ["Cu", "4a", 0.0041, 0.2573, 0.4819], ["Ga", "4a", 0.4955, 0.0851, 0.4945], ["Se", "4a", 0.3804, 0.4152, 0.1148], ["S", "4a", 0.3701, 0.0838, 0.1151], ["S", "4a", 0.3689, 0.2482, 0.6147]], "relaxed_in": "r²SCAN", "starting_structure": "a calculated one from the Open Quantum Materials Database"}, "ground_state": {"method": "r²SCAN", "program": "dft", "energy_above_hull_meV_per_atom": 6, "magnetic_order": "none"}, "notes_on_the_results": {"notes": ["The plasma frequency is 3.09 eV at 2° from c, 2.47 at 2° from the normal to the bc plane and 2.23 along b, with a root mean square of 2.62. On their own k-mesh, these sums have 0.47 states per eV and atom at the Fermi level.", "The resistivity times λ is 18.1 × 10⁻¹⁶ Ω m² along c, 28.2 normal to the bc plane and 34.8 along b, with a harmonic mean of 25.1.", "The remaining notes are on the crystal's structure and ground state.", "Another structure of this formula, one from OQMD in space group Cc too but with its atoms arranged differently, lies 5 meV per atom below the crystal."]}, "run_times": {"this_property": ["r²SCAN single point with band energies, 3 runs (12 atoms, 6×6×6 k-mesh): from 25 s (bands at 94 k-points) to 45 s (bands at 320 k-points) on 16 vCPUs (AMD EPYC), summing to 1.8 min.", "BoltzTraP2, band interpolation and Boltzmann transport, 2 runs (12 atoms, 5 bands): 5 s (94 irreducible k-points) and 5 s (282 irreducible k-points) on 4 vCPUs (Intel Xeon).", "Together these used 29 vCPU-minutes."]}}